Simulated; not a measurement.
{"formula": "MgTi3", "space_group": "P-6m2", "property": "relaxed structure and formation energy", "method": {"name": "r²SCAN", "program": "dft", "known_error": "On alloys and other crystals with few anions or none in our tests, it missed measured formation enthalpies by 0.05 eV per atom and volumes by 1.5% on average. Its competing phases and elements may have used any of our builds. Put on one zero, their energies agreed within 0.13 meV per atom in nine of ten, but about one magnetic run in fifty ended in another state."}, "notes": ["A learned potential took the relaxation's first steps, and DFT finished it. No distortion of lower symmetry was looked for, except any that an order of spins or orbitals brings, so the crystal may be unstable against one.", "The hull is built from a list of measured and predicted phases of these elements, in the same method. Most of those were relaxed by a learned potential and then loosely by DFT, which in a few left the potential's cell as it was.", "In our tests the cohesive energies of 22 transition metals missed by 0.4 eV per atom on average, and a compound carries its elements' errors in proportion.", "The states at the Fermi level are averaged over about 0.1 eV.", "A label such as Ti1 counts that element's sites, in the structure's order.", "The formation energy is relative to hcp Mg and ω-Ti (lower in r²SCAN than its usual form).", "The relaxed crystal is itself among the listed phases, one from the Materials Project."], "caution": "Some of these results are doubtful; see the notes after them.", "values": {"formation_energy_eV_per_atom": 0.103, "energy_above_hull_meV_per_atom": 103, "cohesive_energy_eV_per_atom": 3.84, "band_gap_eV": 0.0, "states_at_fermi_level_per_eV_per_atom": 0.87, "unenhanced_sommerfeld_coefficient_mJ_per_K2_per_mol_of_atoms": 2.06, "density_g_per_cm3": 3.78, "volume_Å3_per_atom": 18.45, "magnetic_order": "antiferromagnetic", "kind_of_order_is_decided_in_this_method": false, "net_moment_μB_per_formula_unit": 0.0, "dimensions_of_bonding": 3, "is_polar": false, "nearest_neighbours_Å": {"Ti–Ti": 2.83, "Mg–Mg": 2.96}, "neighbours": {"Mg": "6 Mg at 2.96 Å and 6 Ti at 3.11 Å [anticuboctahedron]", "Ti1": "12 Ti (6 at 2.83 and 6 at 2.96 Å) [anticuboctahedron]", "Ti2": "9 Ti (3 at 2.83 and 6 at 2.96 Å) and 3 Mg at 3.11 Å [anticuboctahedron]"}, "lowest_mixture_of_other_formulas": [{"formula": "Ti", "share_of_atoms": 0.75}, {"formula": "Mg", "share_of_atoms": 0.25}], "energy_above_that_mixture_meV_per_atom": 103}, "structure": {"cell": {"a": 2.964, "c": 9.699}, "sites": [["Mg", "1a", 0, 0, 0], ["Ti", "1b", 0, 0, 0.5], ["Ti", "2h", "1/3", "2/3", 0.2673]], "relaxed_in": "r²SCAN", "before_relaxation": {"source": "a calculated one from the Open Quantum Materials Database", "space_group": "P-6m2", "cell": {"a": 2.947, "c": 9.684}, "sites": [["Mg", "1a", 0, 0, 0], ["Ti", "1b", 0, 0, 0.5], ["Ti", "2h", "1/3", "2/3", 0.2687]]}}, "notes_on_the_results": {"notes": ["Learned potentials relaxed some other structures of this formula and put them higher, and DFT didn't calculate them, so one may still be lower. The nearest are in space groups Imm2, Pmmn and I4/mmm, and are estimated to lie about 45, 60 and 70 meV per atom higher.", "The magnetic order is undecided, since the lowest states are too close to rank with confidence. DFT often gives a metal weak moments that the real one lacks, so this one's may not be real.", "In its magnetic order, a distortion strains the crystal by up to 1.7% and shifts atoms by up to 0.06 Å, which is averaged out in the structure that is given."]}, "run_times": {"relaxation_and_ground_state": ["The learned potential PET-MAD, first guess at the structure, which DFT may not use (4 atoms): 13 s on 4 vCPUs (AMD EPYC).", "r²SCAN single point, 11 runs: from 7 s (4 atoms, 784 k-points, light settings) to 47 s (8 atoms, 392 k-points, spin-polarised, light settings) on 4 vCPUs (AMD EPYC), summing to 3.6 min.", "r²SCAN single point (8 atoms, 2,304 k-points, spin-polarised): 44 s on 16 vCPUs (AMD EPYC).", "r²SCAN relaxation, 3 runs (4 atoms, 676 k-points): from 13 s (5 steps) to 39 s (spin-polarised, 6 steps) on 4 vCPUs (AMD EPYC), summing to 86 s.", "r²SCAN relaxation, 3 runs: from 11 s (4 atoms, 3,388 k-points, 4 steps) to 1.7 min (8 atoms, 2,304 k-points, spin-polarised, 8 steps) on 16 vCPUs (AMD EPYC), summing to 2.1 min.", "r²SCAN single point with band energies (8 atoms, 2,304 k-points, bands at 286 k-points, spin-polarised): 59 s on 16 vCPUs (AMD EPYC).", "Together these used 83 vCPU-minutes."]}}